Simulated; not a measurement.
{"formula": "CaCuAg2Al2", "space_group": "Cmmm", "property": "Bader charges", "method": {"name": "r²SCAN, with Bader's analysis of the density", "program": "our DFT code", "known_error": "In our tests on over 100 crystals, our DFT code's and VASP's mean charges of an element differed by 0.01 e in the median, and by about 0.3 e at most, in perchlorates, where our DFT code's match a calculation with all the electrons."}, "notes": ["A Bader charge is not an oxidation state: in a salt it's usually smaller, and in an alloy it also counts how the atoms share the space.", "Our own script averages the atoms' charges, and gives any maximum of the density on a bond between two like atoms of a non-metal or metalloid to those atoms.", "Electrons between the atoms, as in an electride, count as an atom's unless the density has a maximum there."], "values": {"mean_charges_e": {"Ca": 1.4, "Cu": -1.19, "Ag": -1.07, "Al": 0.96}, "mean_basin_volumes_Å3": {"Ca": 14.6, "Cu": 20.4, "Ag": 25.2, "Al": 12.6}}, "structure": {"cell": {"a": 5.768, "b": 9.192, "c": 4.171}, "sites": [["Ca", "2a", 0, 0, 0], ["Cu", "2c", 0.5, 0, 0.5], ["Ag", "4f", 0.25, 0.25, 0.5], ["Al", "4i", 0, 0.3505, 0]], "relaxed_in": "r²SCAN", "starting_structure": "a calculated one from the Open Quantum Materials Database"}, "ground_state": {"method": "r²SCAN", "program": "our DFT code", "energy_above_hull_meV_per_atom": 39, "magnetic_order": "none"}, "run_times": {"this_property": ["Our DFT code, r²SCAN single point with Bader charges (6 atoms, 768 k-points): 24 s on 4 vCPUs (AMD EPYC)."]}}